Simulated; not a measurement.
{"formula": "Sc4PSeS2", "space_group": "P2/m", "property": "relaxed structure and formation energy", "method": {"name": "r²SCAN", "program": "dft", "known_error": "On compounds other than oxides and halides in our tests, it missed measured formation enthalpies by 0.06 eV per atom and volumes by 1.6% on average. Its competing phases and elements may have used any of our builds. Put on one zero, their energies agreed within 0.13 meV per atom in nine of ten, but about one magnetic run in fifty ended in another state."}, "notes": ["A learned potential took the relaxation's first steps, and DFT finished it. No distortion of lower symmetry was looked for, except any that an order of spins or orbitals brings, so the crystal may be unstable against one.", "The hull is built from a list of measured and predicted phases of these elements, in the same method. Most of those were relaxed by a learned potential and then loosely by DFT, which in a few left the potential's cell as it was.", "In our tests the cohesive energies of 22 transition metals missed by 0.4 eV per atom on average, and a compound carries its elements' errors in proportion.", "The states at the Fermi level are averaged over about 0.1 eV.", "A label such as Sc1 counts that element's sites, in the structure's order.", "The formation energy is relative to hcp Sc (ferromagnetic in r²SCAN, unlike the real metal; the moments lower that metal by about 40 meV per Sc atom), black P (measured enthalpies usually start from red P or else from white P, which lies higher), trigonal Se and orthorhombic S₈.", "Our list of phases has no other structure of this formula, so none was compared."], "structure": {"cell": {"a": 6.468, "b": 3.737, "c": 6.542, "beta": 109.32}, "sites": [["Sc", "2m", 0.2595, 0, 0.7716], ["Sc", "2n", 0.2468, 0.5, 0.2336], ["P", "1a", 0, 0, 0], ["Se", "1f", 0, 0.5, 0.5], ["S", "1e", 0.5, 0.5, 0], ["S", "1g", 0.5, 0, 0.5]], "relaxed_in": "r²SCAN", "before_relaxation": {"source": "a calculated one from the Alexandria database", "space_group": "P2/m", "cell": {"a": 6.475, "b": 3.74, "c": 6.558, "beta": 109.19}, "sites": [["Sc", "2m", 0.2603, 0, 0.772], ["Sc", "2n", 0.2476, 0.5, 0.2334], ["P", "1a", 0, 0, 0], ["Se", "1f", 0, 0.5, 0.5], ["S", "1e", 0.5, 0.5, 0], ["S", "1g", 0.5, 0, 0.5]]}}, "values": {"formation_energy_eV_per_atom": -1.974, "energy_above_hull_meV_per_atom": 21, "cohesive_energy_eV_per_atom": 5.47, "band_gap_eV": 0.0, "states_at_fermi_level_per_eV_per_atom": 0.45, "unenhanced_sommerfeld_coefficient_mJ_per_K2_per_mol_of_atoms": 1.06, "density_g_per_cm3": 3.94, "volume_Å3_per_atom": 18.65, "magnetic_order": "none", "dimensions_of_bonding": 3, "is_polar": false, "nearest_neighbours_Å": {"Sc–S": 2.57, "Sc–P": 2.59, "Sc–Se": 2.73}, "neighbours": {"Sc1": "3 S (2 at 2.57 and 1 at 2.72 Å), 1 P at 2.59 Å, 2 Se at 2.74 Å and 3 Sc (1 at 3.53 and 2 at 3.58 Å) [ScS₃PSe₂ octahedron, angles 86 to 93°]", "Sc2": "3 S (1 at 2.58 and 2 at 2.71 Å), 2 P at 2.60 Å, 1 Se at 2.73 Å and 9 Sc at 3.58 to 3.76 Å [ScS₃P₂Se octahedron]", "P": "6 Sc (2 at 2.59 and 4 at 2.60 Å)", "Se": "6 Sc (2 at 2.73 and 4 at 2.74 Å)", "S1": "6 Sc (4 at 2.57 and 2 at 2.58 Å)", "S2": "6 Sc (4 at 2.71 and 2 at 2.72 Å)"}, "lowest_mixture_of_other_formulas": [{"formula": "Sc3PS2", "space_group": "Immm", "share_of_atoms": 0.5, "formation_energy_eV_per_atom": -2.025, "structure_is_from": "Alexandria"}, {"formula": "Sc2SeS", "space_group": "P6_3/mmc", "share_of_atoms": 0.333, "formation_energy_eV_per_atom": -2.017, "structure_is_by_analogy": true}, {"formula": "Sc2PSe", "space_group": "P6_3/mmc", "share_of_atoms": 0.167, "formation_energy_eV_per_atom": -1.861, "structure_is_by_analogy": true}], "energy_above_that_mixture_meV_per_atom": 21}, "notes_on_the_results": {"notes": ["Through its 1 P, 2 Se and 3 S, Sc1 shares edges with 12 Sc, and corners with 6 Sc (Sc–S/P/Se–Sc 180°). Through its 2 P, 1 Se and 3 S, Sc2 shares edges with 12 Sc, and corners with 6 Sc (Sc–S/P/Se–Sc 180°).", "No lower state came from starting with parallel spins."]}, "run_times": {"relaxation_and_ground_state": ["The learned potential PET-MAD, first guess at the structure, which DFT may not use (8 atoms): 13 s on 4 vCPUs (AMD EPYC).", "r²SCAN single point, 4 runs (8 atoms): from 6 s (54 k-points, spin-polarised) to 11 s (240 k-points, light settings) on 4 vCPUs, summing to 34 s.", "r²SCAN single point (8 atoms, 616 k-points): 8 s on 16 vCPUs (AMD EPYC).", "r²SCAN relaxation (8 atoms, 250 k-points, 5 steps): 11 s on 16 vCPUs (AMD EPYC).", "r²SCAN single point with band energies (8 atoms, 288 k-points, bands at 414 k-points): 12 s on 16 vCPUs (AMD EPYC).", "Together these used 11 vCPU-minutes."]}}